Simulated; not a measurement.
{"pair": "Ga–Sr", "atomic_numbers": [31, 38], "series": ["Short-range repulsion between Ga and another atom", "Short-range repulsion between Sr and another atom"], "about": "The energy of two neutral atoms as they're pushed together, over that of the separate atoms in the same method. It sets how an ion scatters and slows in plasma etching, sputtering and implantation. Each value is that of the lowest electronic state found with the nuclei at rest. A real collision can be too fast to stay in that state, and can eject electrons, and in a solid the neighbours change the last few eV.", "method": "All-electron calculations in PySCF, spin-unrestricted, with scalar relativity (spin-free X2C), Gaussian nuclei, density fitting and no spin–orbit coupling. The basis is Dyall's uncontracted all-electron triple-zeta one, to which we added even-tempered diffuse functions, and d and f functions in its gaps. It has no counterpoise correction. Of the functionals, r²SCAN is the main one, and only ωB97M-V has a term for dispersion.", "search": "At each distance r²SCAN searched the spins and the numbers of filled σ, π, δ and φ orbitals, in the like double-zeta basis, with real orbitals and the symmetry C2v. It moved one electron at a time, tried the neighbouring distances' configurations and orbitals, and tried opposite spins on the two atoms. The other methods ranked up to twelve of its configurations within 2 eV of its lowest, in that basis. Its own lowest few and each of theirs were then run in the triple-zeta basis, where each method gives its lowest. They all start from r²SCAN's orbitals, so they can miss a state that it puts higher or lacks, as where Hartree–Fock would part the two spins further, or slide into another of the same symmetry. No solution's stability was tested, so one may be a saddle point, and too high. For each free atom, up to eight within 2 eV were run in every method. A d-block atom was also run from every high-spin filling of its s and d orbitals, and of their hybrids. Under about 100 eV, Hartree–Fock then made a like search of its own for the pair, and gives the lower of its two results. MP2 and CCSD(T) weren't run on that search's states.", "correlated_methods": "CCSD(T) is unrestricted MP2 in the triple-zeta basis, plus the difference between CCSD(T) and MP2 in the double-zeta one, without its highest empty orbitals. For the pair it's the lowest over the configurations that are lowest in r²SCAN, ωB97M-V or MP2. A run with an amplitude over 0.6 has broken down, and isn't counted, for the pair or for an atom. CCSD(T) also needs the same Hartree–Fock determinant in both bases. So under 100 eV it isn't given where a jump in the difference between their MP2 correlation energies suggests otherwise, as at about 0.2% of points. MP2 and CCSD(T) correlate the outer 23 of the 69 electrons, and are given only at distances where a gap still lies between those and the rest. In MP2 tests of four heavy pairs that freeze shallow shells, that raised the repulsion by up to 4% at 20 to 110 eV, and by up to 16% at a few eV.", "formulas": "ZBL, Kr–C and Molière aren't calculations of this pair. They're the general screened Coulomb formulas that simulators of sputtering and implantation use, with the last two on Firsov's screening length, as in SDTrimSP's manual (Mutzke et al., report IPP 2019-02).", "numerical_checks": "A sample of 89 pairs was searched again, about twice as widely. Atoms with open d shells are the hardest to search, and there is one such atom in 39 of those pairs, and two in 14. Of the sample's 1845 distances, the second search was over 0.05 eV lower at 5 (at worst by 0.08 eV, for Mg–La at 2.2 Å, or 4% of its energy of 2.11 eV), and the first at 4 (at worst by 0.12 eV, for Br–Zr at 2 Å, or 7.1% of its energy of -1.67 eV). At 24 test geometries of 12 pairs, a much finer grid, exact integrals on the same density, and dropping fewer nearly dependent functions each moved r²SCAN's repulsion by at most 0.004 eV, and at most 0.7%.", "lab_check": "This sort of pair hasn't been checked against measurements, which we have only for pairs of noble gases. Pairs of noble gases missed our check against 26 curves of 14 pairs, which were fitted to the scattering of fast beams between 1954 and 1974, and mostly come from one review (Leonas, Sov. Phys. Usp. 15, 266 (1973)). At the middles of those curves, from 0.4 to 78 eV, r²SCAN's closest approach is off by a mean 5.4% (the mark was 5%, the signed mean is +3.7% and the worst 13%), CCSD(T)'s by 5.4% and the ZBL formula's by 9.7%. In its changes between pairs, of a mean 0.61 Å, r²SCAN is off by 21% (the mark was a third), with the right sign in 219 of the 222 over 0.1 Å.", "free_atoms_in_r²SCAN": {"Ga": {"spin": 1, "highest_filled_level_eV": -3.18}, "Sr": {"spin": 0, "highest_filled_level_eV": -3.58}}, "energies_eV": [{"distance_Å": 0.25, "r²SCAN": 11904.8, "LDA": 11881.3, "PBE0": 11898.8, "ωB97M-V": 11905.5, "Hartree–Fock": 11911.7, "ZBL": 11969.1, "Kr–C": 11700.5, "Molière": 11759.0}, {"distance_Å": 0.3, "r²SCAN": 7642.4, "LDA": 7624.9, "PBE0": 7638.1, "ωB97M-V": 7643.3, "Hartree–Fock": 7647.6, "ZBL": 7732.8, "Kr–C": 7603.1, "Molière": 7928.3}, {"distance_Å": 0.35, "r²SCAN": 5124.0, "LDA": 5110.5, "PBE0": 5121.4, "ωB97M-V": 5125.6, "Hartree–Fock": 5129.9, "ZBL": 5216.8, "Kr–C": 5146.2, "Molière": 5593.0}, {"distance_Å": 0.4, "r²SCAN": 3580.5, "LDA": 3568.3, "PBE0": 3579.6, "ωB97M-V": 3583.0, "Hartree–Fock": 3591.8, "MP2": 3586.7, "CCSD(T)": 3588.2, "ZBL": 3640.3, "Kr–C": 3593.7, "Molière": 4072.7}, {"distance_Å": 0.45, "r²SCAN": 2551.8, "LDA": 2541.3, "PBE0": 2550.1, "ωB97M-V": 2553.4, "Hartree–Fock": 2558.5, "MP2": 2557.3, "CCSD(T)": 2557.3, "ZBL": 2610.1, "Kr–C": 2573.4, "Molière": 3034.0}, {"distance_Å": 0.5, "r²SCAN": 1869.4, "LDA": 1860.7, "PBE0": 1868.0, "ωB97M-V": 1870.9, "Hartree–Fock": 1874.4, "MP2": 1873.9, "CCSD(T)": 1873.8, "ZBL": 1913.4, "Kr–C": 1881.5, "Molière": 2298.4}, {"distance_Å": 0.6, "r²SCAN": 1058.3, "LDA": 1052.2, "PBE0": 1058.2, "ωB97M-V": 1060.3, "Hartree–Fock": 1064.3, "MP2": 1061.8, "CCSD(T)": 1062.1, "ZBL": 1083.1, "Kr–C": 1057.7, "Molière": 1366.7}, {"distance_Å": 0.7, "r²SCAN": 583.9, "LDA": 580.3, "PBE0": 584.2, "ωB97M-V": 585.9, "Hartree–Fock": 587.1, "MP2": 585.2, "CCSD(T)": 585.6, "ZBL": 646.1, "Kr–C": 626.4, "Molière": 839.5}, {"distance_Å": 0.8, "r²SCAN": 342.4, "LDA": 339.7, "PBE0": 342.9, "ωB97M-V": 344.2, "Hartree–Fock": 345.4, "MP2": 343.1, "CCSD(T)": 343.6, "ZBL": 400.6, "Kr–C": 385.7, "Molière": 527.3}, {"distance_Å": 0.9, "r²SCAN": 213.0, "LDA": 210.8, "PBE0": 213.6, "ωB97M-V": 214.6, "Hartree–Fock": 216.5, "MP2": 213.6, "CCSD(T)": 214.2, "ZBL": 256.0, "Kr–C": 244.6, "Molière": 336.6}, {"distance_Å": 1.0, "r²SCAN": 138.3, "LDA": 136.4, "PBE0": 139.0, "ωB97M-V": 139.8, "Hartree–Fock": 142.3, "MP2": 138.9, "CCSD(T)": 139.6, "ZBL": 167.7, "Kr–C": 158.5, "Molière": 217.6}, {"distance_Å": 1.1, "r²SCAN": 92.01, "LDA": 90.39, "PBE0": 92.72, "ωB97M-V": 93.44, "Hartree–Fock": 96.18, "MP2": 92.7, "CCSD(T)": 93.51, "ZBL": 112.2, "Kr–C": 104.5, "Molière": 142.1}, {"distance_Å": 1.2, "r²SCAN": 62.02, "LDA": 60.62, "PBE0": 62.73, "ωB97M-V": 63.37, "Hartree–Fock": 66.16, "MP2": 62.77, "CCSD(T)": 63.57, "ZBL": 76.54, "Kr–C": 69.81, "Molière": 93.62}, {"distance_Å": 1.3, "r²SCAN": 42.18, "LDA": 41.0, "PBE0": 42.87, "ωB97M-V": 43.44, "Hartree–Fock": 46.05, "MP2": 43.0, "CCSD(T)": 43.73, "ZBL": 53.09, "Kr–C": 47.11, "Molière": 62.09}, {"distance_Å": 1.4, "r²SCAN": 28.96, "LDA": 27.98, "PBE0": 29.63, "ωB97M-V": 30.15, "Hartree–Fock": 32.45, "MP2": 29.85, "CCSD(T)": 30.48, "ZBL": 37.4, "Kr–C": 32.05, "Molière": 41.42}, {"distance_Å": 1.5, "r²SCAN": 20.1, "LDA": 19.3, "PBE0": 20.75, "ωB97M-V": 21.22, "Hartree–Fock": 23.17, "MP2": 21.05, "CCSD(T)": 21.57, "ZBL": 26.73, "Kr–C": 21.95, "Molière": 27.78}, {"distance_Å": 1.6, "r²SCAN": 14.11, "LDA": 13.46, "PBE0": 14.72, "ωB97M-V": 15.17, "Hartree–Fock": 16.76, "MP2": 15.09, "CCSD(T)": 15.52, "ZBL": 19.35, "Kr–C": 15.12, "Molière": 18.71}, {"distance_Å": 1.8, "r²SCAN": 7.047, "LDA": 6.617, "PBE0": 7.575, "ωB97M-V": 8.099, "Hartree–Fock": 9.013, "MP2": 7.978, "CCSD(T)": 8.228, "ZBL": 10.51, "Kr–C": 7.263, "Molière": 8.585}, {"distance_Å": 2.0, "r²SCAN": 3.223, "LDA": 2.97, "PBE0": 3.706, "ωB97M-V": 4.219, "Hartree–Fock": 4.852, "MP2": 4.091, "CCSD(T)": 4.292, "ZBL": 5.932, "Kr–C": 3.538, "Molière": 3.989}, {"distance_Å": 2.2, "r²SCAN": 1.132, "LDA": 1.011, "PBE0": 1.582, "ωB97M-V": 2.098, "Hartree–Fock": 2.496, "MP2": 1.946, "CCSD(T)": 2.116, "ZBL": 3.457, "Kr–C": 1.742, "Molière": 1.872}, {"distance_Å": 2.4, "r²SCAN": 0.027, "LDA": 0.007, "PBE0": 0.454, "ωB97M-V": 0.973, "Hartree–Fock": 1.169, "MP2": 0.807, "CCSD(T)": 0.944, "ZBL": 2.064, "Kr–C": 0.865, "Molière": 0.886}, {"distance_Å": 2.6, "r²SCAN": -0.484, "LDA": -0.425, "PBE0": -0.071, "ωB97M-V": 0.446, "Hartree–Fock": 0.473, "MP2": 0.28, "CCSD(T)": 0.382, "ZBL": 1.256, "Kr–C": 0.433, "Molière": 0.422}], "closest_approach": {"about": "The turning point of a head-on collision with that energy in the centre-of-mass frame, by interpolating each method's energies.", "values": [{"energy_eV": 1, "distance_Å": {"r²SCAN": 2.218, "LDA": 2.202, "PBE0": 2.288, "ωB97M-V": 2.393, "Hartree–Fock": 2.437, "MP2": 2.354, "CCSD(T)": 2.386, "ZBL": 2.694, "Kr–C": 2.358, "Molière": 2.367}, "formulas'_errors_in_%_of_r²SCAN's_distance": {"ZBL": 21.5, "Kr–C": 6.3, "Molière": 6.7}, "of_the_methods_but_Hartree–Fock": {"spread_in_%_of_r²SCAN's_distance": 8.6, "against_ZBL": "all stop the atoms closer together"}}, {"energy_eV": 3, "distance_Å": {"r²SCAN": 2.016, "LDA": 1.998, "PBE0": 2.054, "ωB97M-V": 2.1, "Hartree–Fock": 2.147, "MP2": 2.087, "CCSD(T)": 2.104, "ZBL": 2.254, "Kr–C": 2.046, "Molière": 2.075}, "formulas'_errors_in_%_of_r²SCAN's_distance": {"ZBL": 11.8, "Kr–C": 1.5, "Molière": 2.9}, "of_the_methods_but_Hartree–Fock": {"spread_in_%_of_r²SCAN's_distance": 5.3, "against_ZBL": "all stop the atoms closer together"}}, {"energy_eV": 10, "distance_Å": {"r²SCAN": 1.7, "LDA": 1.684, "PBE0": 1.717, "ωB97M-V": 1.733, "Hartree–Fock": 1.766, "MP2": 1.729, "CCSD(T)": 1.738, "ZBL": 1.817, "Kr–C": 1.712, "Molière": 1.761}, "formulas'_errors_in_%_of_r²SCAN's_distance": {"ZBL": 6.9, "Kr–C": 0.7, "Molière": 3.6}, "of_the_methods_but_Hartree–Fock": {"spread_in_%_of_r²SCAN's_distance": 3.2, "against_ZBL": "all stop the atoms closer together"}}, {"energy_eV": 30, "distance_Å": {"r²SCAN": 1.39, "LDA": 1.382, "PBE0": 1.397, "ωB97M-V": 1.401, "Hartree–Fock": 1.423, "MP2": 1.399, "CCSD(T)": 1.404, "ZBL": 1.465, "Kr–C": 1.417, "Molière": 1.481}, "formulas'_errors_in_%_of_r²SCAN's_distance": {"ZBL": 5.4, "Kr–C": 1.9, "Molière": 6.5}, "of_the_methods_but_Hartree–Fock": {"spread_in_%_of_r²SCAN's_distance": 1.6, "against_ZBL": "all stop the atoms closer together"}}, {"energy_eV": 100, "distance_Å": {"r²SCAN": 1.079, "LDA": 1.075, "PBE0": 1.081, "ωB97M-V": 1.083, "Hartree–Fock": 1.09, "MP2": 1.081, "CCSD(T)": 1.083, "ZBL": 1.13, "Kr–C": 1.111, "Molière": 1.184}, "formulas'_errors_in_%_of_r²SCAN's_distance": {"ZBL": 4.7, "Kr–C": 2.9, "Molière": 9.7}, "of_the_methods_but_Hartree–Fock": {"spread_in_%_of_r²SCAN's_distance": 0.7, "against_ZBL": "all stop the atoms closer together"}}, {"energy_eV": 300, "distance_Å": {"r²SCAN": 0.827, "LDA": 0.825, "PBE0": 0.827, "ωB97M-V": 0.828, "Hartree–Fock": 0.829, "MP2": 0.827, "CCSD(T)": 0.828, "ZBL": 0.864, "Kr–C": 0.854, "Molière": 0.926}, "formulas'_errors_in_%_of_r²SCAN's_distance": {"ZBL": 4.5, "Kr–C": 3.3, "Molière": 12.0}, "of_the_methods_but_Hartree–Fock": {"spread_in_%_of_r²SCAN's_distance": 0.4, "against_ZBL": "all stop the atoms closer together"}}, {"energy_eV": 1000, "distance_Å": {"r²SCAN": 0.61, "LDA": 0.609, "PBE0": 0.61, "ωB97M-V": 0.61, "Hartree–Fock": 0.611, "MP2": 0.61, "CCSD(T)": 0.61, "ZBL": 0.615, "Kr–C": 0.61, "Molière": 0.663}, "formulas'_errors_in_%_of_r²SCAN's_distance": {"ZBL": 0.9, "Kr–C": 0.1, "Molière": 8.8}, "of_the_methods_but_Hartree–Fock": {"spread_in_%_of_r²SCAN's_distance": 0.3, "against_ZBL": "all stop the atoms closer together"}}, {"energy_eV": 3000, "distance_Å": {"r²SCAN": 0.4257, "LDA": 0.4251, "PBE0": 0.4256, "ωB97M-V": 0.4258, "Hartree–Fock": 0.4261, "MP2": 0.4258, "CCSD(T)": 0.4259, "ZBL": 0.4286, "Kr–C": 0.4266, "Molière": 0.452}, "formulas'_errors_in_%_of_r²SCAN's_distance": {"ZBL": 0.7, "Kr–C": 0.2, "Molière": 6.2}, "of_the_methods_but_Hartree–Fock": {"spread_in_%_of_r²SCAN's_distance": 0.2, "against_ZBL": "all stop the atoms closer together"}}]}, "momentum_transfer_cross_section": {"about": "The classical scattering integral of 1 − cos θ over the impact area, at that energy in the centre-of-mass frame, by our own quadrature. A calculated curve counts only where it's positive, so the pair's attraction is left out. The nuclear stopping is the energy that the moving atom loses to one at rest, integrated over the impact area, and so is that area times half its loss in a head-on collision. It's for the elements' mean masses, and leaves out electronic stopping.", "values": [{"energy_eV": 100, "area_Å²": {"r²SCAN": 4.3, "LDA": 4.26, "PBE0": 4.32, "ωB97M-V": 4.33, "Hartree–Fock": 4.42, "MP2": 4.31, "CCSD(T)": 4.34, "ZBL": 4.69, "Kr–C": 4.51, "Molière": 5.05}, "formulas'_errors_in_%_of_r²SCAN's_area": {"ZBL": 9.1, "Kr–C": 4.9, "Molière": 17.4}, "nuclear_stopping": {"Ga on Sr": {"energy_in_the_laboratory_eV": 180, "eV_Å²": {"r²SCAN": 381.0, "ZBL": 416.0}}, "Sr on Ga": {"energy_in_the_laboratory_eV": 226, "eV_Å²": {"r²SCAN": 479.0, "ZBL": 523.0}}}}, {"energy_eV": 300, "area_Å²": {"r²SCAN": 2.58, "LDA": 2.56, "PBE0": 2.58, "ωB97M-V": 2.58, "Hartree–Fock": 2.6, "MP2": 2.58, "CCSD(T)": 2.58, "ZBL": 2.82, "Kr–C": 2.75, "Molière": 3.2}, "formulas'_errors_in_%_of_r²SCAN's_area": {"ZBL": 9.3, "Kr–C": 6.8, "Molière": 24.1}, "nuclear_stopping": {"Ga on Sr": {"energy_in_the_laboratory_eV": 539, "eV_Å²": {"r²SCAN": 685.0, "ZBL": 749.0}}, "Sr on Ga": {"energy_in_the_laboratory_eV": 677, "eV_Å²": {"r²SCAN": 861.0, "ZBL": 941.0}}}}, {"energy_eV": 1000, "area_Å²": {"r²SCAN": 1.41, "LDA": 1.41, "PBE0": 1.41, "ωB97M-V": 1.41, "Hartree–Fock": 1.41, "MP2": 1.41, "CCSD(T)": 1.41, "ZBL": 1.49, "Kr–C": 1.46, "Molière": 1.73}, "formulas'_errors_in_%_of_r²SCAN's_area": {"ZBL": 5.3, "Kr–C": 3.7, "Molière": 23.0}, "nuclear_stopping": {"Ga on Sr": {"energy_in_the_laboratory_eV": 1796, "eV_Å²": {"r²SCAN": 1250.0, "ZBL": 1320.0}}, "Sr on Ga": {"energy_in_the_laboratory_eV": 2257, "eV_Å²": {"r²SCAN": 1570.0, "ZBL": 1650.0}}}}, {"energy_eV": 3000, "area_Å²": {"r²SCAN": 0.744, "LDA": 0.741, "PBE0": 0.743, "ωB97M-V": 0.744, "Hartree–Fock": 0.745, "MP2": 0.745, "CCSD(T)": 0.744, "ZBL": 0.755, "Kr–C": 0.746, "Molière": 0.865}, "formulas'_errors_in_%_of_r²SCAN's_area": {"ZBL": 1.5, "Kr–C": 0.4, "Molière": 16.3}, "nuclear_stopping": {"Ga on Sr": {"energy_in_the_laboratory_eV": 5387, "eV_Å²": {"r²SCAN": 1980.0, "ZBL": 2010.0}}, "Sr on Ga": {"energy_in_the_laboratory_eV": 6770, "eV_Å²": {"r²SCAN": 2480.0, "ZBL": 2520.0}}}}]}, "electronic_states": {"about": "In r²SCAN. The screening is the energy as a share of the bare nuclei's repulsion. The spin is the excess of electrons with one spin over those with the other, or 2S. Where S² is well over S(S + 1), the determinant mixes several spin states, and its spin needn't be the true ground state's. Other methods' spins are given where their lowest configuration's differs. A dipole is positive if the second atom's end is. The next configuration's energy is over the lowest's, and is given only where one that was run lies within 1 eV. It has to differ in its numbers of σ, π, δ or φ electrons, or of doubly filled orbitals.", "values": [{"distance_Å": 0.25, "screening": 0.175, "electrons": "27 σ, 30 π, 12 δ", "spin": 3, "S²": 3.75, "highest_filled_level_eV": -4.34, "dipole_D": -1.54, "next_configuration_eV": 0.71, "starts_tried": 11}, {"distance_Å": 0.3, "screening": 0.135, "electrons": "28 σ, 29 π, 12 δ", "spin": 1, "S²": 0.75, "highest_filled_level_eV": -3.33, "dipole_D": 3.93, "next_configuration_eV": 0.45, "starts_tried": 11}, {"distance_Å": 0.35, "screening": 0.106, "electrons": "28 σ, 29 π, 12 δ", "spin": 1, "S²": 0.75, "highest_filled_level_eV": -4.32, "dipole_D": 4.31, "starts_tried": 10}, {"distance_Å": 0.4, "screening": 0.0844, "electrons": "28 σ, 29 π, 12 δ", "spin": 1, "S²": 0.75, "highest_filled_level_eV": -2.17, "dipole_D": 0.38, "next_configuration_eV": 0.2, "starts_tried": 7}, {"distance_Å": 0.45, "screening": 0.0677, "electrons": "28 σ, 29 π, 12 δ", "spin": 1, "S²": 0.76, "highest_filled_level_eV": -2.37, "dipole_D": 2.92, "next_configuration_eV": 0.74, "starts_tried": 16}, {"distance_Å": 0.5, "screening": 0.0551, "electrons": "28 σ, 29 π, 12 δ", "spin": 1, "S²": 0.76, "highest_filled_level_eV": -3.39, "dipole_D": 2.28, "spin_in_other_methods": {"Hartree–Fock": 3}, "next_configuration_eV": 0.06, "starts_tried": 22}, {"distance_Å": 0.6, "screening": 0.0374, "electrons": "30 σ, 30 π, 9 δ", "spin": 3, "S²": 3.77, "highest_filled_level_eV": -3.85, "dipole_D": 4.63, "spin_in_other_methods": {"Hartree–Fock": 5}, "next_configuration_eV": 0.02, "starts_tried": 26}, {"distance_Å": 0.7, "screening": 0.0241, "electrons": "30 σ, 30 π, 9 δ", "spin": 3, "S²": 3.77, "highest_filled_level_eV": -3.11, "dipole_D": 3.96, "next_configuration_eV": 0.62, "starts_tried": 19}, {"distance_Å": 0.8, "screening": 0.0161, "electrons": "30 σ, 30 π, 9 δ", "spin": 3, "S²": 3.77, "highest_filled_level_eV": -2.66, "dipole_D": 4.37, "spin_in_other_methods": {"LDA": 1, "ωB97M-V": 1, "MP2": 1, "CCSD(T)": 1}, "next_configuration_eV": 0.1, "starts_tried": 19}, {"distance_Å": 0.9, "screening": 0.0113, "electrons": "30 σ, 31 π, 8 δ", "spin": 1, "S²": 0.77, "highest_filled_level_eV": -2.84, "dipole_D": 5.86, "spin_in_other_methods": {"Hartree–Fock": 3}, "next_configuration_eV": 0.22, "starts_tried": 17}, {"distance_Å": 1.0, "screening": 0.00815, "electrons": "30 σ, 31 π, 8 δ", "spin": 1, "S²": 0.76, "highest_filled_level_eV": -2.87, "dipole_D": 6.26, "next_configuration_eV": 0.5, "starts_tried": 14}, {"distance_Å": 1.1, "screening": 0.00597, "electrons": "30 σ, 31 π, 8 δ", "spin": 1, "S²": 0.76, "highest_filled_level_eV": -2.88, "dipole_D": 6.57, "next_configuration_eV": 0.67, "starts_tried": 14}, {"distance_Å": 1.2, "screening": 0.00439, "electrons": "30 σ, 31 π, 8 δ", "spin": 1, "S²": 0.76, "highest_filled_level_eV": -2.86, "dipole_D": 6.8, "spin_in_other_methods": {"Hartree–Fock": 3}, "next_configuration_eV": 0.72, "starts_tried": 14}, {"distance_Å": 1.3, "screening": 0.00323, "electrons": "30 σ, 31 π, 8 δ", "spin": 1, "S²": 0.76, "highest_filled_level_eV": -2.82, "dipole_D": 7.0, "spin_in_other_methods": {"Hartree–Fock": 3}, "next_configuration_eV": 0.65, "starts_tried": 14}, {"distance_Å": 1.4, "screening": 0.00239, "electrons": "30 σ, 31 π, 8 δ", "spin": 1, "S²": 0.76, "highest_filled_level_eV": -2.76, "dipole_D": 7.18, "spin_in_other_methods": {"Hartree–Fock": 3}, "next_configuration_eV": 0.54, "starts_tried": 14}, {"distance_Å": 1.5, "screening": 0.00178, "electrons": "30 σ, 31 π, 8 δ", "spin": 1, "S²": 0.76, "highest_filled_level_eV": -2.68, "dipole_D": 7.34, "spin_in_other_methods": {"Hartree–Fock": 3}, "next_configuration_eV": 0.41, "starts_tried": 16}, {"distance_Å": 1.6, "screening": 0.00133, "electrons": "30 σ, 31 π, 8 δ", "spin": 1, "S²": 0.76, "highest_filled_level_eV": -2.57, "dipole_D": 7.51, "spin_in_other_methods": {"Hartree–Fock": 3}, "next_configuration_eV": 0.26, "starts_tried": 16}, {"distance_Å": 1.8, "screening": 0.000748, "electrons": "31 σ, 30 π, 8 δ", "spin": 3, "S²": 3.76, "highest_filled_level_eV": -3.2, "dipole_D": 1.36, "next_configuration_eV": 0.09, "starts_tried": 17}, {"distance_Å": 2.0, "screening": 0.00038, "electrons": "31 σ, 30 π, 8 δ", "spin": 3, "S²": 3.76, "highest_filled_level_eV": -3.27, "dipole_D": 1.72, "next_configuration_eV": 0.48, "starts_tried": 18}, {"distance_Å": 2.2, "screening": 0.000147, "electrons": "31 σ, 30 π, 8 δ", "spin": 3, "S²": 3.75, "highest_filled_level_eV": -3.4, "dipole_D": 2.75, "next_configuration_eV": 0.89, "starts_tried": 18}, {"distance_Å": 2.4, "screening": 3.82e-06, "electrons": "31 σ, 30 π, 8 δ", "spin": 3, "S²": 3.75, "highest_filled_level_eV": -3.56, "dipole_D": 3.82, "starts_tried": 18}, {"distance_Å": 2.6, "screening": -7.42e-05, "electrons": "31 σ, 30 π, 8 δ", "spin": 3, "S²": 3.75, "highest_filled_level_eV": -3.35, "dipole_D": 4.66, "next_configuration_eV": 0.57, "starts_tried": 19}]}, "convergence_with_the_basis": [{"distance_Å": 0.45, "r²SCAN_eV": {"double_zeta": 2579.4, "triple_zeta": 2551.8, "quadruple_zeta": 2549.7}, "triple_over_quadruple_in_%": 0.1}, {"distance_Å": 0.8, "r²SCAN_eV": {"double_zeta": 344.8, "triple_zeta": 342.4, "quadruple_zeta": 341.6}, "triple_over_quadruple_in_%": 0.2}, {"distance_Å": 1.4, "r²SCAN_eV": {"double_zeta": 29.19, "triple_zeta": 28.96, "quadruple_zeta": 28.77}, "triple_over_quadruple_in_%": 0.7}, {"distance_Å": 2.0, "r²SCAN_eV": {"double_zeta": 3.257, "triple_zeta": 3.223, "quadruple_zeta": 3.191}, "triple_over_quadruple_in_%": 1.0}], "against_VASP": {"about": "How close VASP's PAW files can come. These are other runs than those above: r²SCAN without spin and with Fermi smearing of 0.3 eV, for the pair and its atoms, so that both codes treat spin and occupations alike. The values are free energies. VASP had its PBE-made files, a cubic box of 11 Å and the stated cutoff. Its error is against PySCF with all electrons, and includes those of its frozen cores, its overlapping spheres, its cutoff and its box, and that of PySCF's basis. The box's reached 3.5% in tests with Cs, at 3 eV. VASP's error is given as a percentage only where the all-electron repulsion is over 3 eV. A null is a run that didn't converge or finish, as VASP's may not where its spheres overlap far.", "values": [{"distance_Å": 0.9, "all_electrons_eV": 213.0, "VASP_eV": {"Ga and Sr_sv at 400 eV": 133.0, "Ga_d and Sr_sv at 400 eV": 284.2, "Ga_sv_GW and Sr_sv_GW at 900 eV": 314.4}, "error_in_%": {"Ga and Sr_sv at 400 eV": -37.6, "Ga_d and Sr_sv at 400 eV": 33.4, "Ga_sv_GW and Sr_sv_GW at 900 eV": 47.6}}, {"distance_Å": 1.0, "all_electrons_eV": 138.3, "VASP_eV": {"Ga and Sr_sv at 400 eV": 96.15, "Ga_d and Sr_sv at 400 eV": 183.3, "Ga_sv_GW and Sr_sv_GW at 900 eV": 194.8}, "error_in_%": {"Ga and Sr_sv at 400 eV": -30.5, "Ga_d and Sr_sv at 400 eV": 32.5, "Ga_sv_GW and Sr_sv_GW at 900 eV": 40.9}}, {"distance_Å": 1.1, "all_electrons_eV": 92.01, "VASP_eV": {"Ga and Sr_sv at 400 eV": 69.49, "Ga_d and Sr_sv at 400 eV": 119.2, "Ga_sv_GW and Sr_sv_GW at 900 eV": 119.2}, "error_in_%": {"Ga and Sr_sv at 400 eV": -24.5, "Ga_d and Sr_sv at 400 eV": 29.6, "Ga_sv_GW and Sr_sv_GW at 900 eV": 29.6}}, {"distance_Å": 1.2, "all_electrons_eV": 62.01, "VASP_eV": {"Ga and Sr_sv at 400 eV": 50.62, "Ga_d and Sr_sv at 400 eV": 78.25, "Ga_sv_GW and Sr_sv_GW at 900 eV": 73.28}, "error_in_%": {"Ga and Sr_sv at 400 eV": -18.4, "Ga_d and Sr_sv at 400 eV": 26.2, "Ga_sv_GW and Sr_sv_GW at 900 eV": 18.2}}, {"distance_Å": 1.3, "all_electrons_eV": 42.16, "VASP_eV": {"Ga and Sr_sv at 400 eV": 37.36, "Ga_d and Sr_sv at 400 eV": 51.47, "Ga_sv_GW and Sr_sv_GW at 900 eV": 46.16}, "error_in_%": {"Ga and Sr_sv at 400 eV": -11.4, "Ga_d and Sr_sv at 400 eV": 22.1, "Ga_sv_GW and Sr_sv_GW at 900 eV": 9.5}}, {"distance_Å": 1.4, "all_electrons_eV": 28.93, "VASP_eV": {"Ga and Sr_sv at 400 eV": 27.77, "Ga_d and Sr_sv at 400 eV": 33.89, "Ga_sv_GW and Sr_sv_GW at 900 eV": 30.11}, "error_in_%": {"Ga and Sr_sv at 400 eV": -4.0, "Ga_d and Sr_sv at 400 eV": 17.2, "Ga_sv_GW and Sr_sv_GW at 900 eV": 4.1}}, {"distance_Å": 1.5, "all_electrons_eV": 20.06, "VASP_eV": {"Ga and Sr_sv at 400 eV": 20.54, "Ga_d and Sr_sv at 400 eV": 22.51, "Ga_sv_GW and Sr_sv_GW at 900 eV": 20.31}, "error_in_%": {"Ga and Sr_sv at 400 eV": 2.4, "Ga_d and Sr_sv at 400 eV": 12.2, "Ga_sv_GW and Sr_sv_GW at 900 eV": 1.3}}, {"distance_Å": 1.6, "all_electrons_eV": 14.05, "VASP_eV": {"Ga and Sr_sv at 400 eV": 14.99, "Ga_d and Sr_sv at 400 eV": 15.19, "Ga_sv_GW and Sr_sv_GW at 900 eV": 14.06}, "error_in_%": {"Ga and Sr_sv at 400 eV": 6.7, "Ga_d and Sr_sv at 400 eV": 8.1, "Ga_sv_GW and Sr_sv_GW at 900 eV": 0.1}}, {"distance_Å": 1.8, "all_electrons_eV": 7.001, "VASP_eV": {"Ga and Sr_sv at 400 eV": 7.656, "Ga_d and Sr_sv at 400 eV": 7.293, "Ga_sv_GW and Sr_sv_GW at 900 eV": 6.999}, "error_in_%": {"Ga and Sr_sv at 400 eV": 9.4, "Ga_d and Sr_sv at 400 eV": 4.2, "Ga_sv_GW and Sr_sv_GW at 900 eV": 0.0}}, {"distance_Å": 2.0, "all_electrons_eV": 3.42, "VASP_eV": {"Ga and Sr_sv at 400 eV": 3.68, "Ga_d and Sr_sv at 400 eV": 3.546, "Ga_sv_GW and Sr_sv_GW at 900 eV": 3.441}, "error_in_%": {"Ga and Sr_sv at 400 eV": 7.6, "Ga_d and Sr_sv at 400 eV": 3.7, "Ga_sv_GW and Sr_sv_GW at 900 eV": 0.6}}, {"distance_Å": 2.2, "all_electrons_eV": 1.496, "VASP_eV": {"Ga and Sr_sv at 400 eV": 1.583, "Ga_d and Sr_sv at 400 eV": 1.562, "Ga_sv_GW and Sr_sv_GW at 900 eV": 1.523}}]}, "run_times": ["a free atom's levels in PySCF, in r²SCAN and then Hartree–Fock, to choose its frozen core, 2 runs (1 atoms): 3 s each on 16 vCPUs (AMD EPYC).", "all-electron runs of a free atom in PySCF: a search of its configurations in r²SCAN, and then LDA, PBE0, ωB97M-V, Hartree–Fock, MP2 and CCSD(T), 2 runs (1 atoms): 23 to 34 s each on 16 vCPUs (AMD EPYC).", "all-electron runs of the pair at each distance in PySCF: a search of its configurations in r²SCAN, and then LDA, PBE0, ωB97M-V, Hartree–Fock, MP2 and CCSD(T) (2 atoms): 4,205 s on 32 vCPUs (AMD EPYC).", "a search of the pair's configurations, in all-electron Hartree–Fock in PySCF (2 atoms): 1,704 s on 16 vCPUs (AMD EPYC).", "all-electron r²SCAN single points without spin in PySCF, of the pair and its atoms (2 atoms): 66 s on 16 vCPUs (AMD EPYC)."]}